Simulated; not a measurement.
{"subject": "A step of wet etching: the Si–N bond of Si(OH)₃–N(SiH₃)₂, attacked in water by F⁻, with 3 further water molecules", "context": "The cluster is a free molecule that stands for one site of silicon nitride, with no lattice to hold it. The etchant is met in ammonium fluoride and buffered HF. Clusters and etchants are crossed systematically, so this needn't be a workable etch, and one step's rate isn't a film's etch rate.", "cluster_smiles": "O[Si:1](O)(O)[N:2]([SiH3])[SiH3]", "etchant_smiles": "[F-:3]", "numbered_atoms": "1 is the centre, 2 leaves it, and 3 or an atom like it attacks. Protons on N, O, S and halogens are free to move, so the names are of the starting forms.", "total_charge": -1, "method": {"search": "A learned potential (OrbMol-v2), with a correction for the solvent that we fitted to DFT, searched at random for the complexes, intermediates and saddles, with protons passing directly or by way of the other molecules. It kept only paths on which the named etchant breaks the named bond, though a water may bind the centre too, and which leave the cluster's other bonds whole. So an attack by another of the molecules, on another bond or on a capping group may be faster. Most of that search ran on a quicker network that we taught to copy the potential, which then refined the lowest. All structures are closed shells, so no path by way of radicals, or of the solid's own electrons and holes, was searched.", "structures_and_vibrations": "B3LYP-D4 in PySCF, in a C-PCM continuum of water with SMD's radii (but at least 2 Å for metals), then converged the lowest candidates, followed each saddle downhill to both its ends by relaxations in short steps, and gave the vibrations, by differences of its forces. Its basis is def2-SVP on H to F, and def2-TZVP on heavier atoms without the main groups' f functions, with diffuse functions on N, chalcogens and halogens. Every structure, vibration and energy here is from DFT or beyond. ", "energies": "Final energies are single points by PySCF, in the def2-TZVPD basis with density fitting, in SMD's continuum of water at 25 °C, with SMD18's radii for Br and I and at least 2 Å for each metal. Elements past Kr have def2's scalar-relativistic core potentials, and there is no other relativity, no spin–orbit coupling and no counterpoise correction. The second continuum is C-PCM, with 1.2 times the van der Waals radii (1.32 Å for H, and at least 2.4 Å for metals) and no surface tensions. The values in a vacuum are on the same structures. There most ions with two or more negative charges don't bind their last electrons, which only the basis holds in. CCSD(T) is a composite estimate of its basis limit in a vacuum, with ωB97M-V's solvation energy added: Hartree–Fock in quadruple zeta, MP2's correlation extrapolated from triple and quadruple zeta (both by PySCF), and Psi4's DLPNO-CCSD(T) less its local MP2 in triple zeta, with its normal cut-offs, but for a tight one on pairs and looser ones on triples. The bases are jun-cc-pV(n+d)Z for H, B to F and Al to Cl, cc-pwCVnZ for the d block, and aug-cc-pwCVnZ less its highest diffuse shell for the heavier p block, with core potentials from Cu on. The d block's outer cores and the heavier p block's d shells are correlated, and other cores are frozen. On 14 small reactions of ours, the local approximation was 0.014 eV (0.6% of their mean size) from canonical CCSD(T) on average, and at most 0.04 eV (3%), and bound every complex a little too weakly.", "charges_and_bond_orders": "Charges, Wiberg's bond orders (both in intrinsic atomic orbitals) and frontier levels are ωB97M-V's in SMD. Atoms are numbered by their lines in that point's own structure, and angles are in degrees.", "free_energies": "A free energy adds to each method's energy the zero-point and thermal terms of a rigid rotor and harmonic oscillator, with Grimme's free-rotor entropy for soft modes, at 1 mol/L. Each state is the lowest arrangement that was found for it, with no symmetry number or entropy of conformers, so values are for one bond. Changes of conformer and of hydrogen bonds, the moves of protons away from an intermediate's centre or within the reactants' and products' complexes, and a metal's uptake of water are all taken to be fast.", "barriers_and_rates": "The barrier is the largest rise in free energy along the path, from the separate reactants, their complex, or any intermediate that is reached before that rise's top. B3LYP-D4, with estimated thermal terms, judges which minima off the path are so reached. But where such a minimum seemed deep enough to raise the barrier, and its way in lay within about 30 kJ/mol of that top, ωB97M-V at 25 °C settles it for all methods. Every method's barrier is along the path that is lowest by ωB97M-V, which needn't be its own lowest. Rates are Eyring's, with no tunnelling or recrossing. The continuum is that of pure water at 25 °C at every temperature, which is a rough stand-in for a hot or concentrated bath, and its own entropy is counted in the energy. Bringing molecules together costs a gas's entropy here, so a barrier from the separate reactants probably grows too fast with temperature, by roughly 15 kJ/mol in 100 K, and these rates give no reliable activation energy."}, "known_errors": "These calculations missed their check against measurements, in every method. On 31 measured rates of molecules in water, ωB97M-V's barriers are 13 kJ/mol (17%) off on average, which is over a hundredfold in rate. It orders 49 of 53 clearly different pairs of molecules' rates rightly, but its differences are about as far off as the measured ones are large. Against 19 etch rates of Si, Ge and their compounds, each taken as one site's barrier, it's 27 kJ/mol (30%) off, and orders only 16 of 21 clear pairs rightly, so it doesn't predict selectivities. Its 22 activation energies are 30 kJ/mol (51%) too low on average. No molecule tested an oxidation, fluoride's attack on Si, or any bond of Si or Ge but Si–O, and nothing tested HfO₂, ZrO₂, a low-k film or any III–V compound but AlN. For Si–N bonds, ωB97M-V's barriers are 38 kJ/mol (40%) too low on average against six etch rates of silicon nitride, and they wrongly make it faster than silica in dilute HF. In our own tests, three new searches in place of the one, with an earlier and less thorough way of following them up, moved 102 barriers by 4 kJ/mol (6%) on average, 13 of them by over 10, and by at most 26. Converging and vibrating the structures again in a triple-zeta basis on every atom moved 21 smaller cases' barriers by 1.2 kJ/mol (1.4%) on average, and by at most 4. The forces leave out the grid's response. Adding it, on a finer grid, moved 34 structures' free energies by 0.3 kJ/mol on average (0.4% of a typical barrier), and by at most 3.", "separate_reactants": {"about": "The zero of every level is the cluster alone at 1 mol/L, and the etchant together with its waters at 1 mol/L, each in the continuum.", "cluster": {"centre": "Si2", "centre's_charge": 1.9, "centre's_neighbours": [{"atoms": "Si2–N5", "group": "N(Si)(Si), which leaves", "length_ang": 1.715, "bond_order": 0.74, "charge": -1.35, "hydrogen_bonds_accepted": 0}, {"atoms": "Si2–O1", "group": "OH", "length_ang": 1.641, "bond_order": 0.75, "charge": -0.9, "hydrogen_bonds_accepted": 0, "angle_from_the_leaving_atom": 103}, {"atoms": "Si2–O3", "group": "OH", "length_ang": 1.64, "bond_order": 0.75, "charge": -0.91, "hydrogen_bonds_accepted": 0, "angle_from_the_leaving_atom": 114}, {"atoms": "Si2–O4", "group": "OH", "length_ang": 1.64, "bond_order": 0.75, "charge": -0.91, "hydrogen_bonds_accepted": 0, "angle_from_the_leaving_atom": 114}], "highest_filled_eV": -9.952, "lowest_empty_eV": 0.668}, "etchant_with_its_waters": {"molecules": "F⁻ + 3 H₂O", "highest_filled_eV": -11.043, "imaginary_modes_counted_as_real_per_cm": ["44i"]}}, "mechanism": "associative: the centre takes a new group, and the bond breaks afterwards", "lowest_path_found": [{"point": "the reactants' complex", "molecules": "Si₃H₉NO₃ + F⁻ + 3 H₂O", "free_energy_at_25_C_kJ_per_mol": {"ωB97M-V": 11.8, "PBE0-D3(BJ)": 6.4, "r²SCAN-D4": 1.7, "LC-ωPBE-D3(BJ)": 16.4, "CCSD(T)": 16.0, "ωB97M-V in C-PCM": 2.6}, "energy_without_thermal_terms_by_ωB97M-V_kJ_per_mol": -62.7, "centre": "Si2", "centre's_charge": 1.87, "centre's_neighbours": [{"atoms": "Si2–N5", "group": "N(Si)(Si), which leaves", "length_ang": 1.724, "bond_order": 0.72, "charge": -1.35, "hydrogen_bonds_accepted": 0}, {"atoms": "Si2–O1", "group": "OH", "length_ang": 1.641, "bond_order": 0.75, "charge": -0.94, "hydrogen_bonds_accepted": 0, "angle_from_the_leaving_atom": 108}, {"atoms": "Si2–O3", "group": "OH", "length_ang": 1.64, "bond_order": 0.75, "charge": -0.94, "hydrogen_bonds_accepted": 0, "angle_from_the_leaving_atom": 107}, {"atoms": "Si2–O4", "group": "OH", "length_ang": 1.635, "bond_order": 0.78, "charge": -0.95, "hydrogen_bonds_accepted": 0, "angle_from_the_leaving_atom": 109}]}, {"point": "saddle 1", "what": "Between the two ends of its descents, Si2–F8 forms.", "unstable_mode_per_cm": "126i", "that_mode_mostly_changes": ["Si2–F8"], "free_energy_at_25_C_kJ_per_mol": {"ωB97M-V": 37.1, "PBE0-D3(BJ)": 47.2, "r²SCAN-D4": 36.6, "LC-ωPBE-D3(BJ)": 48.5, "CCSD(T)": 45.4, "ωB97M-V in C-PCM": 38.1}, "energy_without_thermal_terms_by_ωB97M-V_kJ_per_mol": -43.7, "centre": "Si2", "centre's_charge": 1.85, "centre's_neighbours": [{"atoms": "Si2–N5", "group": "N(Si)(Si), which leaves", "length_ang": 1.738, "bond_order": 0.7, "charge": -1.34, "hydrogen_bonds_accepted": 0}, {"atoms": "Si2–O1", "group": "OH", "length_ang": 1.655, "bond_order": 0.74, "charge": -0.92, "hydrogen_bonds_accepted": 0, "angle_from_the_leaving_atom": 118}, {"atoms": "Si2–O3", "group": "OH", "length_ang": 1.692, "bond_order": 0.64, "charge": -0.93, "hydrogen_bonds_accepted": 0, "angle_from_the_leaving_atom": 96}, {"atoms": "Si2–O4", "group": "OH", "length_ang": 1.673, "bond_order": 0.7, "charge": -0.9, "hydrogen_bonds_accepted": 1, "angle_from_the_leaving_atom": 121}, {"atoms": "Si2–F8", "group": "F", "length_ang": 2.133, "bond_order": 0.23, "charge": -0.63, "hydrogen_bonds_accepted": 2, "angle_from_the_leaving_atom": 83}]}, {"point": "intermediate 1", "what": "an adduct", "molecules": "Si₃H₉NO₃F⁻ + 3 H₂O", "free_energy_at_25_C_kJ_per_mol": {"ωB97M-V": 24.1, "PBE0-D3(BJ)": 30.5, "r²SCAN-D4": 23.3, "LC-ωPBE-D3(BJ)": 34.3, "CCSD(T)": 28.8, "ωB97M-V in C-PCM": 20.5}, "energy_without_thermal_terms_by_ωB97M-V_kJ_per_mol": -60.7, "centre": "Si2", "centre's_charge": 1.86, "centre's_neighbours": [{"atoms": "Si2–N5", "group": "N(Si)(Si), which leaves", "length_ang": 1.764, "bond_order": 0.68, "charge": -1.33, "hydrogen_bonds_accepted": 0}, {"atoms": "Si2–O1", "group": "OH", "length_ang": 1.701, "bond_order": 0.65, "charge": -0.88, "hydrogen_bonds_accepted": 1, "angle_from_the_leaving_atom": 119}, {"atoms": "Si2–O3", "group": "OH", "length_ang": 1.687, "bond_order": 0.7, "charge": -0.92, "hydrogen_bonds_accepted": 0, "angle_from_the_leaving_atom": 121}, {"atoms": "Si2–O4", "group": "OH", "length_ang": 1.764, "bond_order": 0.54, "charge": -0.89, "hydrogen_bonds_accepted": 1, "angle_from_the_leaving_atom": 91}, {"atoms": "Si2–F8", "group": "F", "length_ang": 1.75, "bond_order": 0.45, "charge": -0.64, "hydrogen_bonds_accepted": 0, "angle_from_the_leaving_atom": 90}]}, {"point": "saddle 2", "what": "Between the two ends of its descents, H24 moves from O10 to N5.", "unstable_mode_per_cm": "721i", "that_mode_mostly_changes": ["O10–H24", "N5–H24"], "free_energy_at_25_C_kJ_per_mol": {"ωB97M-V": 80.1, "PBE0-D3(BJ)": 76.6, "r²SCAN-D4": 65.9, "LC-ωPBE-D3(BJ)": 83.6, "CCSD(T)": 86.2, "ωB97M-V in C-PCM": 73.2}, "energy_without_thermal_terms_by_ωB97M-V_kJ_per_mol": 2.4, "centre": "Si2", "centre's_charge": 1.88, "centre's_neighbours": [{"atoms": "Si2–N5", "group": "NH(Si)(Si), which leaves", "length_ang": 1.983, "bond_order": 0.43, "charge": -1.2, "hydrogen_bonds_accepted": 0}, {"atoms": "Si2–O1", "group": "OH", "length_ang": 1.676, "bond_order": 0.69, "charge": -0.9, "hydrogen_bonds_accepted": 0, "angle_from_the_leaving_atom": 87}, {"atoms": "Si2–O3", "group": "OH", "length_ang": 1.682, "bond_order": 0.66, "charge": -0.88, "hydrogen_bonds_accepted": 1, "angle_from_the_leaving_atom": 87}, {"atoms": "Si2–O4", "group": "OH", "length_ang": 1.659, "bond_order": 0.74, "charge": -0.95, "hydrogen_bonds_accepted": 0, "angle_from_the_leaving_atom": 92}, {"atoms": "Si2–F8", "group": "F", "length_ang": 1.719, "bond_order": 0.5, "charge": -0.65, "hydrogen_bonds_accepted": 0, "angle_from_the_leaving_atom": 177}], "other_changing_bonds": [{"atoms": "N5–H24", "length_ang": 1.201, "bond_order": 0.52}, {"atoms": "O10–H24", "length_ang": 1.337, "bond_order": 0.32}]}, {"point": "intermediate 2", "what": "an adduct", "molecules": "Si₃H₁₀NO₃F + OH⁻ + 2 H₂O", "free_energy_at_25_C_kJ_per_mol": {"ωB97M-V": 75.8, "PBE0-D3(BJ)": 80.5, "r²SCAN-D4": 68.7, "LC-ωPBE-D3(BJ)": 82.8, "CCSD(T)": 83.0, "ωB97M-V in C-PCM": 73.8}, "energy_without_thermal_terms_by_ωB97M-V_kJ_per_mol": -5.5, "centre": "Si2", "centre's_charge": 1.9, "centre's_neighbours": [{"atoms": "Si2–N5", "group": "NH(Si)(Si), which leaves", "length_ang": 2.104, "bond_order": 0.33, "charge": -1.11, "hydrogen_bonds_accepted": 0}, {"atoms": "Si2–O1", "group": "OH", "length_ang": 1.673, "bond_order": 0.67, "charge": -0.89, "hydrogen_bonds_accepted": 1, "angle_from_the_leaving_atom": 84}, {"atoms": "Si2–O3", "group": "OH", "length_ang": 1.667, "bond_order": 0.7, "charge": -0.9, "hydrogen_bonds_accepted": 0, "angle_from_the_leaving_atom": 83}, {"atoms": "Si2–O4", "group": "OH", "length_ang": 1.638, "bond_order": 0.77, "charge": -0.96, "hydrogen_bonds_accepted": 0, "angle_from_the_leaving_atom": 90}, {"atoms": "Si2–F8", "group": "F", "length_ang": 1.694, "bond_order": 0.53, "charge": -0.64, "hydrogen_bonds_accepted": 0, "angle_from_the_leaving_atom": 175}]}, {"point": "saddle 3", "what": "Between the two ends of its descents, Si2–N5 breaks and H14 moves from O4 to O10.", "unstable_mode_per_cm": "157i", "that_mode_mostly_changes": ["Si2–N5"], "free_energy_at_25_C_kJ_per_mol": {"ωB97M-V": 73.4, "PBE0-D3(BJ)": 78.7, "r²SCAN-D4": 65.2, "LC-ωPBE-D3(BJ)": 82.9, "CCSD(T)": 81.5, "ωB97M-V in C-PCM": 70.2}, "energy_without_thermal_terms_by_ωB97M-V_kJ_per_mol": -2.9, "note": "By ωB97M-V, with the thermal terms, it lies under a neighbouring minimum, and so is no barrier from that side.", "centre": "Si2", "centre's_charge": 1.92, "centre's_neighbours": [{"atoms": "Si2–N5", "group": "NH(Si)(Si), which leaves", "length_ang": 2.307, "bond_order": 0.23, "charge": -1.13, "hydrogen_bonds_accepted": 0}, {"atoms": "Si2–O1", "group": "OH", "length_ang": 1.657, "bond_order": 0.71, "charge": -0.9, "hydrogen_bonds_accepted": 0, "angle_from_the_leaving_atom": 81}, {"atoms": "Si2–O3", "group": "OH", "length_ang": 1.663, "bond_order": 0.69, "charge": -0.88, "hydrogen_bonds_accepted": 1, "angle_from_the_leaving_atom": 82}, {"atoms": "Si2–O4", "group": "OH", "length_ang": 1.622, "bond_order": 0.81, "charge": -0.97, "hydrogen_bonds_accepted": 0, "angle_from_the_leaving_atom": 86}, {"atoms": "Si2–F8", "group": "F", "length_ang": 1.672, "bond_order": 0.55, "charge": -0.63, "hydrogen_bonds_accepted": 0, "angle_from_the_leaving_atom": 175}], "other_changing_bonds": [{"atoms": "O4–H14", "length_ang": 1.039, "bond_order": 0.63}, {"atoms": "O10–H14", "length_ang": 1.504, "bond_order": 0.22}]}, {"point": "the products' complex", "molecules": "SiH₂O₃F⁻ + Si₂H₇N + 3 H₂O", "free_energy_at_25_C_kJ_per_mol": {"ωB97M-V": 5.3, "PBE0-D3(BJ)": 0.4, "r²SCAN-D4": -8.2, "LC-ωPBE-D3(BJ)": 14.4, "CCSD(T)": 5.4, "ωB97M-V in C-PCM": 2.5}, "energy_without_thermal_terms_by_ωB97M-V_kJ_per_mol": -67.0, "centre": "Si2", "centre's_charge": 1.92, "centre's_neighbours": [{"atoms": "Si2–N5", "group": "NH(Si)(Si), which leaves", "length_ang": 3.815, "bond_order": 0, "charge": -1.19, "hydrogen_bonds_accepted": 1}, {"atoms": "Si2–O1", "group": "OH", "length_ang": 1.644, "bond_order": 0.74, "charge": -0.96, "hydrogen_bonds_accepted": 0}, {"atoms": "Si2–O3", "group": "OH", "length_ang": 1.65, "bond_order": 0.72, "charge": -0.94, "hydrogen_bonds_accepted": 0}, {"atoms": "Si2–O4", "group": "O", "length_ang": 1.578, "bond_order": 0.98, "charge": -1.09, "hydrogen_bonds_accepted": 2}, {"atoms": "Si2–F8", "group": "F", "length_ang": 1.633, "bond_order": 0.58, "charge": -0.61, "hydrogen_bonds_accepted": 0}], "imaginary_modes_counted_as_real_per_cm": ["21i"]}], "barrier": {"at_25_C_kJ_per_mol": {"ωB97M-V": 80.1, "PBE0-D3(BJ)": 80.5, "r²SCAN-D4": 68.7, "LC-ωPBE-D3(BJ)": 83.6, "CCSD(T)": 86.2, "ωB97M-V in C-PCM": 73.8}, "range_over_the_methods_kJ_per_mol": 17.5, "that_range_as_percent_of_ωB97M-V's_barrier": 22, "by_ωB97M-V_it_runs": "from the separate reactants to saddle 2", "its_parts_by_ωB97M-V_kJ_per_mol": {"energy_in_a_vacuum": -76.1, "the_continuum": 78.5, "zero_point_energy": 9.7, "thermal_enthalpy": -9.1, "minus_T_times_entropy": 77.1}, "the_same_rise_by_the_structures'_B3LYP-D4_kJ_per_mol": 93.6}, "rates": [{"celsius": 25, "barrier_by_ωB97M-V_kJ_per_mol": 80.1, "log10_of_the_rate_per_second_with_1_mol_per_L_of_etchant": {"ωB97M-V": -1.2, "PBE0-D3(BJ)": -1.3, "r²SCAN-D4": 0.8, "LC-ωPBE-D3(BJ)": -1.9, "CCSD(T)": -2.3, "ωB97M-V in C-PCM": -0.1}, "log10_of_the_dilute_rate_constant_from_the_separate_reactants_by_ωB97M-V_L_per_mol_s": -1.2}, {"celsius": 80, "barrier_by_ωB97M-V_kJ_per_mol": 93.5, "log10_of_the_rate_per_second_with_1_mol_per_L_of_etchant": {"ωB97M-V": -1.0, "PBE0-D3(BJ)": -0.9, "r²SCAN-D4": 0.9, "LC-ωPBE-D3(BJ)": -1.5, "CCSD(T)": -1.9, "ωB97M-V in C-PCM": 0.1}}], "another_path": {"mechanism": "associative: the centre takes a new group, and the bond breaks afterwards", "points": ["the reactants' complex", "saddle 1", "intermediate 1", {"point": "saddle 4", "what": "Between the two ends of its descents, Si2–N5 breaks, H14 moves from O4 to O9 and H22 moves from O9 to N5.", "unstable_mode_per_cm": "874i", "that_mode_mostly_changes": ["O9–H22", "N5–H22"], "free_energy_at_25_C_kJ_per_mol": {"ωB97M-V": 85.7, "PBE0-D3(BJ)": 82.0, "r²SCAN-D4": 70.2, "LC-ωPBE-D3(BJ)": 90.6, "CCSD(T)": 93.4, "ωB97M-V in C-PCM": 75.1}, "energy_without_thermal_terms_by_ωB97M-V_kJ_per_mol": 12.6, "centre": "Si2", "centre's_charge": 1.88, "centre's_neighbours": [{"atoms": "Si2–N5", "group": "NH(Si)(Si), which leaves", "length_ang": 2.021, "bond_order": 0.4, "charge": -1.21, "hydrogen_bonds_accepted": 0}, {"atoms": "Si2–O1", "group": "OH", "length_ang": 1.676, "bond_order": 0.7, "charge": -0.9, "hydrogen_bonds_accepted": 0, "angle_from_the_leaving_atom": 86}, {"atoms": "Si2–O3", "group": "OH", "length_ang": 1.664, "bond_order": 0.69, "charge": -0.93, "hydrogen_bonds_accepted": 0, "angle_from_the_leaving_atom": 88}, {"atoms": "Si2–O4", "group": "OH", "length_ang": 1.663, "bond_order": 0.73, "charge": -0.94, "hydrogen_bonds_accepted": 0, "angle_from_the_leaving_atom": 91}, {"atoms": "Si2–F8", "group": "F", "length_ang": 1.723, "bond_order": 0.49, "charge": -0.66, "hydrogen_bonds_accepted": 0, "angle_from_the_leaving_atom": 177}], "other_changing_bonds": [{"atoms": "N5–H22", "length_ang": 1.22, "bond_order": 0.5}, {"atoms": "O9–H22", "length_ang": 1.307, "bond_order": 0.35}]}, "the products' complex"], "barrier_at_25_C_kJ_per_mol": {"ωB97M-V": 85.7, "PBE0-D3(BJ)": 82.0, "r²SCAN-D4": 70.2, "LC-ωPBE-D3(BJ)": 90.6, "CCSD(T)": 93.4, "ωB97M-V in C-PCM": 75.1}}, "net_reaction": {"about": "That bond's reaction with the neutral reagent, between separate molecules in the continuum with no explicit water, each at 1 mol/L but for water, which is pure. Against eight measured equilibria, ωB97M-V's net reactions are 28 kJ/mol (109%) too favourable for the four in which HF replaces a borate's OH, and 6 (47%) off on average for the rest. Against the NBS tables (Wagman et al., J. Phys. Chem. Ref. Data 11, Suppl. 2, 1982), ωB97M-V in SMD hydrates a lone HF 14 kJ/mol (43%) too weakly, and a water 4 kJ/mol (16%) too strongly, which by itself makes the side with HF too high.", "smiles": "F + O[Si](O)(O)N([SiH3])[SiH3] >> O[Si](O)(O)F + [SiH3]N[SiH3]", "free_energy_at_25_C_kJ_per_mol": {"ωB97M-V": -73.8, "PBE0-D3(BJ)": -70.1, "r²SCAN-D4": -79.3, "LC-ωPBE-D3(BJ)": -67.3, "CCSD(T)": -74.5, "ωB97M-V in C-PCM": -73.9}, "energy_without_thermal_terms_by_ωB97M-V_kJ_per_mol": -60.0}, "starts_in_the_search": 9266, "series": ["Si–N(SiH₃)₂, with NH₂ or OH on the centre, in which what changes is the number of OH groups on the centre", "Si(OH)₃ bound to N, in which what changes is the group that leaves", "Si(OH)₃ bound to SiH₃ through a bridge, in which what changes is the bridge", "Si(OH)₃–N(SiH₃)₂ with each etchant"], "structures_ang": {"the separate cluster": ["O 1.370 1.654 0.759", "Si 0.498 1.068 -0.501", "O 1.405 0.837 -1.848", "O -0.605 2.141 -1.068", "N -0.192 -0.372 0.126", "Si 0.093 -0.876 1.779", "Si -1.209 -1.384 -0.876", "H 1.863 2.482 0.658", "H 2.133 0.199 -1.802", "H -1.312 2.427 -0.471", "H 1.529 -1.132 2.041", "H -0.408 0.120 2.756", "H -0.659 -2.144 1.958", "H -0.630 -2.744 -1.007", "H -2.565 -1.513 -0.288", "H -1.310 -0.761 -2.216"], "the reactants' complex": ["O -1.854 -0.860 0.511", "Si -0.362 -0.179 0.556", "O 0.764 -1.334 0.263", "O -0.238 1.058 -0.505", "N -0.093 0.412 2.154", "Si 1.260 -0.189 3.075", "Si -1.141 1.604 2.871", "F -0.923 0.492 -2.896", "O 2.758 -0.791 -1.437", "O -2.703 -1.179 -2.052", "O 1.285 -0.567 -3.697", "H -2.237 -1.019 -0.392", "H 1.528 -1.111 -0.336", "H -0.503 0.878 -1.459", "H 1.245 0.539 4.372", "H 1.154 -1.642 3.355", "H 2.557 0.070 2.404", "H -2.186 1.976 1.889", "H -1.796 1.078 4.097", "H -0.383 2.822 3.256", "H 2.271 -0.661 -2.294", "H 3.168 0.066 -1.246", "H -2.061 -0.530 -2.464", "H -3.582 -0.804 -2.210", "H 1.656 0.009 -4.382", "H 0.419 -0.139 -3.429"], "saddle 1": ["O 0.438 1.789 1.807", "Si -0.569 0.804 0.938", "O -1.811 0.629 2.074", "O -1.499 1.537 -0.243", "N -0.172 -0.885 0.837", "Si 1.429 -1.428 0.430", "Si -1.397 -2.055 1.236", "F 0.914 0.976 -0.585", "O -2.342 -0.357 -2.294", "O 2.819 2.521 0.287", "O 0.343 0.057 -3.007", "H 1.268 2.085 1.388", "H -2.474 1.333 2.086", "H -0.967 1.871 -0.980", "H 1.599 -2.764 1.070", "H 2.486 -0.557 0.992", "H 1.671 -1.640 -1.018", "H -2.712 -1.711 0.649", "H -0.977 -3.356 0.649", "H -1.569 -2.274 2.696", "H -1.423 -0.296 -2.639", "H -2.307 0.219 -1.507", "H 2.235 1.899 -0.213", "H 3.569 1.980 0.576", "H 0.845 -0.764 -3.120", "H 0.603 0.387 -2.111"], "intermediate 1": ["O 1.727 -0.877 -0.550", "Si 0.638 -1.242 0.705", "O 1.097 -2.318 1.920", "O 1.204 0.117 1.677", "N -0.992 -0.570 0.636", "Si -1.383 0.715 1.741", "Si -2.181 -1.283 -0.408", "F 0.113 -2.589 -0.281", "O 0.146 2.427 -1.705", "O 2.086 2.352 0.347", "O 0.647 -0.005 -2.889", "H 1.034 -0.408 -2.071", "H 0.916 -3.242 1.698", "H 1.592 -0.123 2.528", "H -1.098 0.393 3.162", "H -2.861 0.905 1.669", "H -0.795 2.036 1.414", "H -1.749 -1.366 -1.826", "H -2.639 -2.631 0.018", "H -3.387 -0.411 -0.397", "H 0.290 3.128 -2.358", "H 1.419 2.417 -0.371", "H 1.775 1.595 0.897", "H 2.296 -0.124 -0.334", "H 0.293 1.582 -2.198", "H -0.189 -0.479 -3.024"], "saddle 2": ["O 2.786 0.809 0.292", "Si 1.490 0.683 -0.763", "O 1.139 -0.794 -1.487", "O 0.458 1.954 -1.033", "N 0.430 0.067 0.795", "Si 0.851 0.892 2.312", "Si 0.286 -1.692 0.966", "F 2.477 1.162 -2.086", "O -3.350 -0.579 -1.001", "O -1.781 1.134 0.188", "O -1.349 -1.228 -2.821", "H 3.591 1.166 -0.112", "H 1.662 -0.977 -2.282", "H -0.432 1.865 -0.605", "H 1.979 0.226 2.999", "H 1.138 2.319 2.062", "H -0.336 0.809 3.202", "H -0.192 -1.944 2.355", "H 1.591 -2.373 0.826", "H -0.721 -2.241 0.038", "H -2.783 0.086 -0.489", "H -3.499 -1.311 -0.385", "H -2.163 1.580 0.958", "H -0.669 0.494 0.565", "H -0.529 -1.070 -2.313", "H -2.075 -1.037 -2.182"], "intermediate 2": ["O 0.701 -0.909 -1.945", "Si 1.282 0.536 -1.332", "O 2.709 0.554 -0.470", "O 0.249 1.807 -1.292", "N 0.477 -0.153 0.486", "Si 1.120 0.744 1.896", "Si 0.516 -1.934 0.663", "F 2.033 1.000 -2.777", "O -2.241 -0.623 -2.023", "O -1.962 1.204 -0.088", "O -2.790 -0.512 1.761", "H 0.976 -1.104 -2.853", "H 3.475 0.872 -0.970", "H -0.640 1.663 -0.808", "H 2.343 0.068 2.372", "H 1.365 2.155 1.546", "H 0.089 0.679 2.961", "H 0.370 -2.231 2.112", "H 1.829 -2.441 0.222", "H -0.608 -2.549 -0.064", "H -2.237 0.090 -1.320", "H -1.298 -0.858 -2.101", "H -2.530 1.981 0.012", "H -0.515 0.144 0.408", "H -2.223 -0.346 2.528", "H -2.492 0.162 1.075"], "saddle 3": ["O 2.632 -0.677 -0.810", "Si 1.285 -0.036 -1.531", "O 0.040 -1.070 -1.918", "O 0.909 1.528 -1.330", "N 0.446 -0.362 0.594", "Si 1.632 0.145 1.809", "Si -0.269 -1.970 0.796", "F 1.944 0.078 -3.064", "O -2.461 0.469 -1.647", "O -1.138 2.019 0.093", "O -2.541 0.861 2.029", "H 3.408 -0.735 -1.387", "H 0.057 -1.406 -2.827", "H 0.094 1.786 -0.739", "H 0.911 0.535 3.048", "H 2.507 -1.006 2.120", "H 2.413 1.305 1.336", "H -0.376 -2.264 2.252", "H 0.618 -2.991 0.200", "H -1.623 -2.004 0.214", "H -1.737 -0.160 -1.821", "H -2.043 1.118 -1.010", "H -1.309 2.970 0.140", "H -0.302 0.350 0.586", "H -3.070 0.193 1.570", "H -2.027 1.322 1.298"], "the products' complex": ["O 1.277 0.661 2.879", "Si 1.367 1.326 1.378", "O -0.090 1.977 0.960", "O 2.011 0.406 0.268", "N -1.314 0.530 -1.217", "Si -1.617 -1.020 -0.486", "Si -2.505 1.595 -1.899", "F 2.262 2.660 1.677", "O 1.443 0.663 -2.279", "O 2.057 -2.197 0.514", "O 0.758 -2.022 2.895", "H 1.062 -0.304 2.928", "H -0.561 1.526 0.221", "H 1.703 0.564 -1.310", "H -3.059 -1.345 -0.625", "H -0.799 -2.066 -1.149", "H -1.282 -1.018 0.961", "H -1.912 2.946 -2.051", "H -2.996 1.152 -3.232", "H -3.662 1.652 -0.974", "H 1.698 -0.173 -2.695", "H -0.394 0.578 -1.691", "H 2.043 -1.195 0.383", "H 1.513 -2.556 -0.202", "H 1.188 -2.205 2.018", "H -0.191 -2.134 2.731"], "saddle 4": ["O -0.737 -2.048 1.835", "Si 0.158 -0.687 1.441", "O -0.601 0.789 1.561", "O 1.695 -0.759 0.809", "N -0.642 -0.877 -0.406", "Si -0.782 -2.534 -0.989", "Si -2.067 0.135 -0.638", "F 0.816 -0.623 3.032", "O 1.277 0.163 -1.662", "O 1.516 2.706 -1.087", "O 1.087 2.925 1.592", "H -0.585 -2.356 2.741", "H -0.005 1.565 1.704", "H 1.760 -0.536 -0.151", "H -0.780 -2.512 -2.476", "H 0.378 -3.337 -0.545", "H -2.048 -3.168 -0.554", "H -3.041 0.027 0.470", "H -1.703 1.542 -0.909", "H -2.760 -0.376 -1.859", "H 1.398 -0.198 -2.552", "H 0.223 -0.369 -1.101", "H 0.805 3.180 -1.544", "H 1.414 1.741 -1.371", "H 1.291 2.862 0.621", "H 1.929 2.747 2.039"]}, "run_times": ["search by a learned potential (OrbMol-v2) plus a model of solvation (26 atoms): 896 s on 32 vCPUs (AMD EPYC).", "convergence of saddles, with the descents to their ends, by B3LYP-D4 in C-PCM water, in PySCF, 4 runs (26 atoms): 546 to 875 s each on 8 vCPUs (AMD EPYC).", "relaxation of the lowest candidates by B3LYP-D4 in C-PCM water, in PySCF, 4 runs (26 atoms): 356 to 454 s each on 8 vCPUs (AMD EPYC, Intel Xeon).", "vibrations by B3LYP-D4 in C-PCM water, in PySCF, 9 runs (16 to 26 atoms): 222 to 1,376 s each on 16 vCPUs (AMD EPYC, Intel Xeon).", "search by a learned potential (OrbMol-v2) plus a model of solvation, 2 runs (10 to 16 atoms): 170 to 198 s each on 16 vCPUs (AMD EPYC, Intel Xeon).", "relaxation of the lowest candidates by B3LYP-D4 in C-PCM water, in PySCF, 5 runs (2 to 16 atoms): 12 to 279 s each on 4 vCPUs (AMD EPYC, Intel Xeon).", "vibrations by B3LYP-D4 in C-PCM water, in PySCF, 4 runs (2 to 10 atoms): 7 to 86 s each on 4 vCPUs (AMD EPYC, Intel Xeon).", "search by a learned potential (OrbMol-v2) plus a model of solvation, 3 runs (2 to 10 atoms): 11 to 142 s each on 4 vCPUs (AMD EPYC).", "def2-TZVPD single points in PySCF, in four functionals in SMD water, and in ωB97M-V also in C-PCM and a vacuum, 13 runs (2 to 26 atoms): 11 to 976 s each on 4 vCPUs (AMD EPYC, Intel Xeon)."]}